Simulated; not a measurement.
{"formula": "MnCr2TaO8", "space_group": "Cmmm", "property": "band gap and magnetic moments under pressure", "method": {"name": "r²SCAN+U (U = 1.7 eV on Mn and 1 eV on Cr), from cells of slightly less and more volume with the shape and atoms relaxed, at 0 K", "program": "dft", "known_error": "In our tests of r²SCAN on nine mostly stiff crystals without moments, the gap's dE/d ln V was on average 1.0 eV from the measured one and its dE/dP 7 meV per GPa, though a soft crystal's error per GPa can be many times that, and those tests say nothing of a magnet's slopes."}, "notes": ["The slopes leave out spin–orbit coupling, which can change them.", "The remaining notes are on the crystal's structure and ground state.", "In our tests on oxides, the gap in r²SCAN with a U missed measured ones by 0.5 eV on average, and was about as often too wide as too narrow.", "r²SCAN+U can choose the wrong magnetic order, or give one to a crystal that really has none."], "caution": "Some of these results are doubtful; see the notes after them.", "values": {"gap_slope_with_pressure_meV_per_GPa": -2.2, "gap_slope_with_log_volume_eV": 0.49, "least_direct_gap_slope_with_log_volume_eV": 0.36, "log_moment_slope_with_log_volume": 0.63, "hydrostatic_bulk_modulus_GPa": 225}, "structure": {"cell": {"a": 6.382, "b": 6.441, "c": 5.921}, "sites": [["Mn", "2a", 0, 0, 0], ["Cr", "4l", 0, 0.5, 0.2427], ["Ta", "2d", 0, 0, 0.5], ["O", "4g", 0.3017, 0, 0], ["O", "4h", 0.3087, 0, 0.5], ["O", "8n", 0, 0.1955, 0.2431]], "relaxed_in": "r²SCAN+U (U = 1.7 eV on Mn and 1 eV on Cr)", "starting_structure": "a calculated one from the Alexandria database"}, "ground_state": {"method": "r²SCAN+U", "program": "dft", "energy_above_hull_meV_per_atom": 32, "band_gap_eV": 0.21, "band_gap_with_spin_orbit_eV": 0.21, "magnetic_order": "antiferromagnetic", "kind_of_order_is_decided_in_this_method": false}, "notes_on_the_results": {"notes": ["With 1% less and more volume (steps of 0.01 in ln V), and the shape and atoms relaxed, in the same magnetic order, the pressure changes by +2.31 and −2.19 GPa, which is a bulk modulus of 225 GPa. Each 1% of volume changes a by 0.37%, b by 0.42% and c by 0.21%.", "The r²SCAN+U gap changes by −3 meV when squeezed and by +6 meV when stretched, so dE/d ln V is 0.49 eV and dE/dP is −2.2 meV per GPa. The two sides differ, so that slope is rough.", "The least direct gap changes by −3 meV when squeezed and by +4 meV when stretched, so its dE/d ln V is 0.36 eV and its dE/dP is −1.6 meV per GPa.", "The integral of the spin density's size, which is 0.75 μB per atom, changes by −0.62% when squeezed and by +0.64% when stretched, so d ln m/d ln V is 0.63.", "A slope of under 1 eV in the volume is within the method's error, so even its sign is unsure.", "The remaining notes are on the crystal's structure and ground state.", "The magnetic order is undecided, since the lowest states are too close to rank with confidence.", "The gap depends on the order: in r²SCAN+U and on the same k-points, another state, with a net moment of 2.0 μB per formula unit, has no gap.", "In its magnetic order, a distortion strains the crystal by up to 0.2% and shifts atoms by up to 0.04 Å, which is averaged out in the structure that is given."]}, "run_times": {"this_property": ["r²SCAN+U relaxation in a fixed cell, 7 runs (24 atoms, 144 k-points, spin-polarised): from 63 s (4 steps) to 2.1 min (7 steps) on 16 vCPUs (AMD EPYC), summing to 11 min.", "r²SCAN+U single point with band energies, 3 runs (24 atoms, 144 k-points, bands at 160 k-points, spin-polarised): 69 to 77 s each on 16 vCPUs (AMD EPYC), summing to 3.6 min.", "Together these used 3.8 vCPU-hours."]}}